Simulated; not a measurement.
{"formula": "Ba2Ag6Zn3", "space_group": "P-62m", "property": "Bader charges", "method": {"name": "r²SCAN, with Bader's analysis of the density", "program": "our DFT code", "known_error": "In our tests on over 100 crystals, our DFT code's and VASP's mean charges of an element differed by 0.01 e in the median, and by about 0.3 e at most, in perchlorates, where our DFT code's match a calculation with all the electrons."}, "notes": ["Sites are numbered by element in the order of the structure's list, and are given only where an element's atoms differ by 0.05 e or more.", "A Bader charge is not an oxidation state: in a salt it's usually smaller, and in an alloy it also counts how the atoms share the space.", "Our own script averages the atoms' charges, and gives any maximum of the density on a bond between two like atoms of a non-metal or metalloid to those atoms.", "Electrons between the atoms, as in an electride, count as an atom's unless the density has a maximum there."], "structure": {"cell": {"a": 8.122, "c": 4.491}, "sites": [["Ba", "2c", "1/3", "2/3", 0], ["Ag", "3f", 0.1968, 0, 0], ["Ag", "3g", 0.7149, 0, 0.5], ["Zn", "3g", 0.3679, 0, 0.5]], "relaxed_in": "r²SCAN", "starting_structure": "a calculated one from the Alexandria database"}, "values": {"mean_charges_e": {"Ba": 1.25, "Ag": -0.37, "Zn": -0.1}, "charges_of_unlike_sites_e": {"Ag1": -0.33, "Ag2": -0.41}, "mean_basin_volumes_Å3": {"Ba": 27.3, "Ag": 23.8, "Zn": 19.6}}, "ground_state": {"method": "r²SCAN", "program": "our DFT code", "energy_above_hull_meV_per_atom": 90, "magnetic_order": "none"}, "run_times": {"this_property": ["Our DFT code, r²SCAN single point with Bader charges (11 atoms, 396 k-points): 93 s on 4 vCPUs (Intel Xeon)."]}}